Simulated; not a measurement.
{"formula": "EuSe2", "space_group": "I4/mcm", "property": "relaxed structure and ground state", "method": {"name": "vdW-DF2", "program": "VASP 6.6.1", "in_general": "The crystal is relaxed with density functional theory in VASP, a plane-wave PAW code, using vdW-DF2, a nonlocal van der Waals functional, with spin. DFT starts from a learned potential's guess (PET-MAD or PET-OMat) where that lies near the starting structure, and from the starting structure too where the guess goes far. A few collinear magnetic orders are tried wherever a moment survives, and the relaxation keeps the starting symmetry unless such an order lowers it. All this is at 0 K, for perfectly ordered crystals, without zero-point energy, spin–orbit coupling or a Hubbard U. VASP gives the energies, forces and stresses, and our own optimiser moves the atoms and the cell, with the stress corrected for the finite cutoff.", "caveats": ["The ground state's runs didn't search the filling of the open d or f shell, so a state of lower energy, perhaps with a gap, may have been missed."]}, "caution": "Some of these results are doubtful; see the notes after them.", "structure": {"cell": {"a": 6.595, "c": 7.921}, "sites": [["Eu", "4a", 0, 0, 0.25], ["Se", "8h", 0.1395, 0.6395, 0]], "relaxed_in": "vdW-DF2", "starting_structure": "a calculated one from the Alexandria database", "before_relaxation": {"space_group": "I4/mcm", "cell": {"a": 6.371, "c": 7.768}, "sites": [["Eu", "4a", 0, 0, 0.25], ["Se", "8h", 0.1379, 0.6379, 0]]}}, "values": {"volume_Å3_per_atom": 28.71, "density_g_per_cm3": 5.98, "formation_energy_eV_per_atom": -1.394, "band_gap_eV": 0.0, "magnetic_order": "ferromagnetic", "net_spin_moment_μB_per_formula_unit": 6.95, "largest_atomic_spin_moment_μB": 6.76}, "notes_on_the_results": {"notes": ["Relaxed EuSe₂: space group I4/mcm, 6 atoms in the primitive cell, 28.71 Å³ per atom, 5.98 g/cm³", "Neighbours: Eu has 8 Se at 3.23 Å [EuSe₈ square antiprism]. Se has 1 Se at 2.60 Å and 4 Eu at 3.23 Å. The shortest Eu–Eu distance is 3.96 Å.", "Formation energy: −1.394 eV per atom, from bcc Eu (space group Im-3m, antiferromagnetic in vdW-DF2) and trigonal Se (space group P3_121).", "Magnetism: undecided, since the lowest states are too close to rank with confidence. One has opposed spins and no net moment, and the results here are for another, which is ferromagnetic, with a net moment of 6.95 μB per formula unit (μ₀M = 0.941 T). The pairs that Se bridges at over 140° are Eu–Se–Eu at 6.12 Å (143°). The moments within atomic spheres, whose radii are about 0.4 of each atom's shortest bond and so grow with it, are Eu 6.76 μB.", "This is the lowest state found from 11 collinear starts. On the structure relaxed from parallel spins, rougher runs with fewer k-points give the states these energies in meV per Eu, by the share of Eu–Eu pairs that are opposed: parallel, 0; none at 3.96 Å, half at 4.66 Å and half at 6.12 Å, +0.1; half at 3.96 Å, half at 4.66 Å and half at 6.12 Å, +0.6; all at 3.96 Å, half at 4.66 Å and half at 6.12 Å, +0.7; none at 3.96 Å, all at 4.66 Å and all at 6.12 Å, +1.7. With the full k-points, and relaxed only where that promised a gain, the best other state lies 0.3 meV per Eu higher. The list leaves out further states, from +1.9 up.", "Band gap (vdW-DF2): none, as the valence and conduction bands overlap, by at least 0.28 eV. The density of states at the Fermi level, averaged over about 0.1 eV, is 0.56 per eV per atom. Its spin polarisation is 56%, in favour of the majority spin. It isn't a half-metal: the minority spin has a gap of 0.58 eV, but the Fermi level lies 0.13 eV above it. But vdW-DF2 puts europium's filled 4f states too high, which often closes a gap, and makes what is said of the two spins unreliable. The electrons here nearly fill whole bands, so the real crystal may well be a semiconductor."], "on_the_method": {"caveats": ["The density of states at the Fermi level, averaged over about 0.1 eV, is 0.56 per eV per atom. Its spin polarisation is 56%, in favour of the majority spin. It isn't a half-metal: the minority spin has a gap of 0.58 eV, but the Fermi level lies 0.13 eV above it. But vdW-DF2 puts europium's filled 4f states too high, which often closes a gap, and makes what is said of the two spins unreliable."]}}, "run_times": {"this_calculation": ["The learned potential PET-OMat, first guess at the structure, which DFT may not use (6 atoms): 10 s on 4 vCPUs (AMD EPYC).", "VASP, vdW-DF2 single point, 17 runs (spin-polarised): from 34 s (6 atoms, 3×3×3 k-mesh, light settings) to 16 min (12 atoms, 180 k-points) on 16 vCPUs, summing to 51 min.", "The learned potential PET-OMat, finite-difference Hessian to precondition DFT's relaxation (6 atoms): 12 s on 4 vCPUs (AMD EPYC).", "VASP, vdW-DF2 relaxation (6 atoms, 5×5×5 k-mesh, spin-polarised, 4 steps): 3.6 min on 16 vCPUs (AMD EPYC).", "VASP, vdW-DF2 single point with band energies (6 atoms, 360 k-points, bands at 150 k-points, spin-polarised): 5.1 min on 16 vCPUs (Intel Xeon).", "Together these used 16 vCPU-hours."]}}